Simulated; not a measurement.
{"formula": "CeIr2Si", "space_group": "I4_1/amd", "property": "plasma frequency and Fermi velocity", "method": {"name": "r²SCAN", "program": "The DFT code and BoltzTraP2 26.3.1", "known_error": "In our tests on 28 metals, its plasma frequencies missed the measured ones by 13% in the median and were mostly too high, most of all in the magnets Fe and FeSn, at 1.7 and 2.6 times the measured."}, "notes": ["BoltzTraP2 interpolated the bands from 198 irreducible k-points. The sums over the Fermi surface are at 300 K, without spin–orbit coupling. The plasma frequency is Drude's, unscreened. All electrons are taken to have one mean free path λ, which isn't calculated. Correlations that make electrons heavier are left out.", "These are the figures of the magnetic order that is given, and can change much with that order.", "Where Ce's 4f states lie at the Fermi level, their correlation can make the real velocity and plasma frequency far lower.", "The remaining notes are on the crystal's structure and ground state.", "r²SCAN leaves the 4f electron of trivalent Ce at the Fermi level, which can make an insulator a metal. A partly filled 4f shell has several states in r²SCAN, and a calculation can end in one that is up to 0.1 eV per atom above the lowest.", "r²SCAN can give a metal moments that are too large, or that the real one lacks, and can choose the wrong order."], "caution": "The crystal's structure or ground state is in some doubt; see the notes after the results.", "values": {"plasma_frequency_eV": 1.54, "rms_fermi_velocity_1e5_m_per_s": 1.45, "resistivity_times_mean_free_path_1e-16_ohm_m2": 35.7, "lowest_plasma_frequency_eV": 0.78, "highest_plasma_frequency_eV": 1.8, "resistivity_times_mean_free_path_along_best_axis_1e-16_ohm_m2": 26.4, "resistivity_times_mean_free_path_along_worst_axis_1e-16_ohm_m2": 122}, "structure": {"origin_choice": 2, "cell": {"a": 4.064, "c": 35.598}, "sites": [["Ce", "8e", 0, 0.25, 0.0504], ["Ir", "4a", 0, 0.75, 0.125], ["Ir", "4b", 0, 0.25, 0.375], ["Ir", "8e", 0, 0.25, 0.2274], ["Si", "8e", 0, 0.25, 0.1609]], "relaxed_in": "r²SCAN", "starting_structure": "a measured one from the Crystallography Open Database"}, "ground_state": {"method": "r²SCAN", "program": "dft", "energy_above_hull_meV_per_atom": 0, "magnetic_order": "antiferromagnetic", "kind_of_order_is_decided_in_this_method": false}, "notes_on_the_results": {"notes": ["The plasma frequency is 1.80 eV in the ab plane and 0.78 along c, with a root mean square of 1.54. On their own k-mesh, these sums have 0.80 states per eV and atom at the Fermi level.", "The resistivity times λ is 26.4 × 10⁻¹⁶ Ω m² in the ab plane and 122 along c, with a harmonic mean of 35.7.", "The remaining notes are on the crystal's structure and ground state.", "The magnetic order is undecided, since the lowest states are too close to rank with confidence."]}, "run_times": {"this_property": ["r²SCAN single point with band energies, 5 runs (16 atoms, 288 k-points, spin-polarised): from 2.9 min (bands at 35 k-points) to 5.8 min (bands at 320 k-points) on 16 vCPUs (AMD EPYC), summing to 21 min.", "BoltzTraP2, band interpolation and Boltzmann transport, 3 runs (16 atoms, 26 bands): from 5 s (92 irreducible k-points) to 7 s (198 irreducible k-points) on 4 vCPUs (AMD EPYC), summing to 19 s.", "Together these used 5.5 vCPU-hours."]}}